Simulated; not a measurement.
{"formula": "AgPd5Se8", "space_group": "F-43m", "property": "plasma frequency and Fermi velocity", "method": {"name": "r²SCAN", "program": "The DFT code and BoltzTraP2 26.3.1", "known_error": "In our tests on 28 metals, its plasma frequencies missed the measured ones by 13% in the median and were mostly too high, most of all in the magnets Fe and FeSn, at 1.7 and 2.6 times the measured."}, "notes": ["BoltzTraP2 interpolated the bands from 35 irreducible k-points. The sums over the Fermi surface are at 300 K, without spin–orbit coupling. The plasma frequency is Drude's, unscreened. All electrons are taken to have one mean free path λ, which isn't calculated. Correlations that make electrons heavier are left out."], "structure": {"cell": {"a": 10.647}, "sites": [["Ag", "4a", 0, 0, 0], ["Pd", "4c", 0.25, 0.25, 0.25], ["Pd", "16e", 0.6242, 0.6242, 0.6242], ["Se", "16e", 0.386, 0.386, 0.386], ["Se", "16e", 0.861, 0.861, 0.861]], "relaxed_in": "r²SCAN", "starting_structure": "a calculated one from the Alexandria database"}, "values": {"plasma_frequency_eV": 2.5, "rms_fermi_velocity_1e5_m_per_s": 3.43, "resistivity_times_mean_free_path_1e-16_ohm_m2": 29.3}, "ground_state": {"method": "r²SCAN", "program": "dft", "energy_above_hull_meV_per_atom": 39, "magnetic_order": "none"}, "notes_on_the_results": {"notes": ["On their own k-mesh, these sums have 0.44 states per eV and atom at the Fermi level."]}, "run_times": {"this_property": ["r²SCAN single point with band energies, 2 runs (14 atoms, 6×6×6 k-mesh): 33 s (bands at 16 k-points) and 47 s (bands at 35 k-points) on 4 vCPUs (Intel Xeon).", "r²SCAN single point with band energies (14 atoms, 6×6×6 k-mesh, bands at 320 k-points): 1.8 min on 16 vCPUs (Intel Xeon).", "BoltzTraP2, band interpolation and Boltzmann transport, 2 runs (14 atoms, 7 bands): 2 s (16 irreducible k-points) and 4 s (35 irreducible k-points) on 4 vCPUs (AMD EPYC).", "Together these used 34 vCPU-minutes."]}}